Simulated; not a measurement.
{"formula": "YCl", "space_group": "R-3m", "property": "one free layer's structure and bands, and the energy to peel it off the crystal", "method": {"name": "r²SCAN+rVV10", "program": "dft", "known_error": "Layers with moments or a Hubbard U are all but untested against measurement, and in our tests of r²SCAN+rVV10 on others its exfoliation energies lay within the wide scatter of measurements for three crystals and 35% under the one measurement for a fourth, and of gapless layers only graphene has been compared, whose work function it put 0.3 eV too low."}, "notes": ["The layer's values leave out spin–orbit coupling.", "The free layer keeps the order of spins that it has within the crystal, and no other was tried.", "Without a Hubbard U, r²SCAN can turn an insulating oxide or halide with moments into a metal, so the real layer may have a gap.", "The shortest contact between the crystal's layers is Cl–Cl.", "The layer was relaxed with about 14 Å of vacuum between its images, keeping its symmetry, and wasn't tested for distortions or unstable vibrations. Its cell is converged to about 0.3% by its stress, with any steps made between relaxations in fixed cells.", "The space group and the ground state are the bulk crystal's, as are the sizes of the errors in the later notes, though their warnings about the method hold for the layer too.", "The remaining notes are on the crystal's structure and ground state.", "Without a U, r²SCAN+rVV10 can turn an insulating oxide or halide with moments into a metal.", "r²SCAN+rVV10 can give a metal moments that are too large, or that the real one lacks, and can choose the wrong order."], "caution": "The crystal's structure or ground state is in some doubt; see the notes after the results.", "structure": {"free_layer": {"layer_group_in_its_standard_setting": "p-3m1", "cell": {"a": 3.727, "b": 3.727, "gamma": 120.0}, "columns": ["element", "x", "y", "height_Å", "moment_within_its_sphere_μB"], "atoms": [["Y", 0.3333, 0.6667, -1.389, 0.27], ["Y", 0.6667, 0.3333, 1.389, 0.27], ["Cl", 0.0, 0.0, -3.111, 0.02], ["Cl", 0.0, 0.0, 3.111, 0.02]], "relaxed_in": "r²SCAN+rVV10"}, "bulk_crystal": {"cell": {"a": 3.727, "c": 27.609}, "sites": [["Y", "6c", 0, 0, 0.2169], ["Cl", "6c", 0, 0, 0.3876]], "relaxed_in": "r²SCAN+rVV10", "starting_structure": "a calculated one from the Materials Project"}}, "values": {"exfoliation_energy_meV_per_Å2": 13.7, "exfoliation_energy_meV_per_atom": 41, "layer_band_gap_eV": 0.0, "layer_work_function_eV": 3.93, "layer_magnetic_order": "ferromagnetic", "layer_net_moment_μB_per_formula_unit": 0.86, "layer_thickness_between_outermost_nuclei_Å": 6.22, "layer_strain_when_freed_percent": 0.0, "layer_spacing_in_the_crystal_Å": 9.2, "shortest_contact_between_layers_Å": 3.69}, "ground_state": {"method": "r²SCAN+rVV10", "program": "dft", "energy_above_hull_meV_per_atom": 42, "magnetic_order": "ferromagnetic", "kind_of_order_is_decided_in_this_method": false}, "notes_on_the_results": {"notes": ["The remaining notes are on the crystal's structure and ground state.", "The magnetic order is undecided, since the lowest states are too close to rank with confidence."]}, "run_times": {"this_property": ["r²SCAN+rVV10 single point, 4 runs (4 atoms, 1,800 k-points, spin-polarised): 16 to 31 s each on 16 vCPUs (AMD EPYC), summing to 85 s.", "r²SCAN+rVV10 single point, 2 runs (4 atoms, 225 k-points, spin-polarised, cell with vacuum): 15 s each on 4 vCPUs (AMD EPYC).", "r²SCAN+rVV10 relaxation in a fixed cell, 2 runs (4 atoms, 225 k-points, spin-polarised, cell with vacuum): 7 s (3 steps) and 9 s (4 steps) on 16 vCPUs (AMD EPYC).", "r²SCAN+rVV10 single point with band energies, 2 runs (4 atoms, 225 k-points, spin-polarised, cell with vacuum): 9 s (bands at 52 k-points) and 12 s (bands at 115 k-points) on 16 vCPUs (AMD EPYC).", "Together these used 35 vCPU-minutes."]}}